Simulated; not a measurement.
{"formula": "CrN", "space_group": "Fm-3m", "property": "the gap and the moments in a hybrid functional", "method": {"name": "a hybrid functional, starting from the crystal as relaxed in r²SCAN", "program": "dft", "settings": {"hybrid": "r2SCAN0"}, "run_in": "r²SCAN0", "as_run": ["The DFT code calculated the crystal as relaxed in r²SCAN, with no atom moved and in its magnetic order, in r²SCAN0, which has 25% exact exchange at every range, with the rest of exchange and correlation from r²SCAN."], "in_general": "Bands and any moments are made self-consistent in the hybrid from the ground state's magnetic order, with atoms held and without spin–orbit coupling. The less a crystal screens, the more exact exchange it needs. In our tests against 125 nonmagnetic solids' measured gaps, HSE06 was mostly nearer where PBE0 gave under 5 eV, which averaged 0.5 too wide. PBE0 was nearer above. Beyond 6.5 eV both fell short. The DFT code gives the levels and the moments, and our own scripts find the band edges among them."}, "notes": ["The DFT code calculated the crystal as relaxed in r²SCAN, with no atom moved and in its magnetic order, in r²SCAN0, which has 25% exact exchange at every range, with the rest of exchange and correlation from r²SCAN."], "values": {"band_gap_by_r²SCAN0_in_eV": 2.61}, "structure": {"cell": {"a": 4.142}, "sites": [["Cr", "4a", 0, 0, 0], ["N", "4b", 0.5, 0.5, 0.5]], "relaxed_in": "r²SCAN", "starting_structure": "a measured one from the Crystallography Open Database"}, "notes_on_the_results": {"notes": ["Band gap (r²SCAN0): 2.61 eV, indirect. The least direct gap is 2.95 eV. That is in the zone of the magnetic cell, which is 4 times as large as the crystal's primitive cell and folds its bands. r²SCAN's own gap is 0.28 eV, and its least direct gap is 0.65 eV.", "Moments in r²SCAN0: Cr 2.47 (2.33 before) μB, with a net moment of 0.00 μB per formula unit."]}, "run_times": {"this_calculation": ["r²SCAN0 single point (8 atoms, 108 k-points, spin-polarised): 24 s on 16 vCPUs (Intel Xeon).", "r²SCAN0 single point with band energies, 2 runs (8 atoms, 108 k-points, spin-polarised): 56 s (bands at 5 k-points) and 2.1 min (bands at 11 k-points) on 16 vCPUs.", "Together these used 54 vCPU-minutes."]}}